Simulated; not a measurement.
{"formula": "Cu2GeS3", "space_group": "Cc", "property": "relaxed structure and ground state", "method": {"name": "vdW-DF-cx", "program": "VASP 6.6.1", "in_general": "The crystal is relaxed with density functional theory in VASP, a plane-wave PAW code, using vdW-DF-cx, a nonlocal van der Waals functional, with spin. DFT starts from a learned potential's guess (PET-MAD or PET-OMat) where that lies near the starting structure, and from the starting structure too where the guess goes far. A few collinear magnetic orders are tried wherever a moment survives, and the relaxation keeps the starting symmetry unless such an order lowers it. All this is at 0 K, for perfectly ordered crystals, without zero-point energy, spin–orbit coupling or a Hubbard U. VASP gives the energies, forces and stresses, and our own optimiser moves the atoms and the cell, with the stress corrected for the finite cutoff."}, "structure": {"cell": {"a": 6.409, "b": 11.184, "c": 6.443, "beta": 109.06}, "sites": [["Cu", "4a", 0, 0.0842, 0], ["Cu", "4a", 0.007, 0.2532, 0.5007], ["Ge", "4a", 0.0219, 0.4121, 0.0199], ["S", "4a", 0.3794, 0.083, 0.1326], ["S", "4a", 0.3823, 0.249, 0.6291], ["S", "4a", 0.3892, 0.4149, 0.1262]], "relaxed_in": "vdW-DF-cx", "starting_structure": "a calculated one from the Materials Project", "before_relaxation": {"space_group": "Cc", "cell": {"a": 6.418, "b": 11.203, "c": 6.44, "beta": 109.07}, "sites": [["Cu", "4a", 0, 0.085, 0], ["Cu", "4a", 0.0053, 0.2519, 0.5002], ["Ge", "4a", 0.0206, 0.4126, 0.0192], ["S", "4a", 0.3801, 0.0823, 0.1335], ["S", "4a", 0.3818, 0.2471, 0.6272], ["S", "4a", 0.3846, 0.4156, 0.1247]]}}, "values": {"volume_Å3_per_atom": 18.19, "density_g_per_cm3": 4.5, "formation_energy_eV_per_atom": -0.353, "band_gap_eV": 0.15, "least_direct_gap_eV": 0.17, "magnetic_order": "none"}, "notes_on_the_results": {"notes": ["Relaxed Cu₂GeS₃: space group Cc, 12 atoms in the primitive cell, 18.19 Å³ per atom, 4.50 g/cm³", "Neighbours: Cu1 has 4 S (2 at 2.27, 1 at 2.28 and 1 at 2.30 Å) [CuS₄ tetrahedron]. Cu2 has 4 S (1 at 2.26, 2 at 2.27 and 1 at 2.28 Å) [CuS₄ tetrahedron]. Ge has 4 S (2 at 2.23, 1 at 2.33 and 1 at 2.36 Å) [GeS₄ tetrahedron, angles 105 to 114°]. S1 has 2 Cu at 2.28 and 2.30 Å and 2 Ge at 2.33 and 2.36 Å. S2 has 1 Ge at 2.23 Å and 3 Cu (1 at 2.26 and 2 at 2.27 Å). S3 has 1 Ge at 2.23 Å and 3 Cu (2 at 2.27 and 1 at 2.28 Å). The shortest Cu–Ge distance is 3.57 Å, Cu–Cu 3.65 Å and Ge–Ge 3.77 Å.", "Formation energy: −0.353 eV per atom, from fcc Cu (space group Fm-3m), Ge (space group Fd-3m) and orthorhombic S₈ (space group Fddd).", "Magnetism: no moments survive from a start with parallel spins.", "Band gap (vdW-DF-cx): 0.15 eV, indirect, from a point near k = (0.06, 0.02, −0.01) to Γ. At their nearest, the two edges' k-points lie 0.06 Å⁻¹ apart. The least direct gap is 0.17 eV, at Γ. Here k is in the reciprocal axes of the conventional cell."]}, "run_times": {"this_calculation": ["VASP, vdW-DF-cx single point, 3 runs (12 atoms): from 59 s (3×3×3 k-mesh, spin-polarised, light settings) to 2.6 min (128 k-points) on 16 vCPUs (AMD EPYC), summing to 5.2 min.", "The learned potential PET-OMat, finite-difference Hessian to precondition DFT's relaxation (12 atoms): 8 s on 4 vCPUs (AMD EPYC).", "VASP, vdW-DF-cx relaxation (12 atoms, 45 k-points, 3 steps): 1.8 min on 16 vCPUs (AMD EPYC).", "VASP, vdW-DF-cx single point with band energies (12 atoms, 96 k-points, bands at 248 k-points): 6.5 min on 16 vCPUs (Intel Xeon).", "Together these used 3.6 vCPU-hours."]}}